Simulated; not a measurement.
{"formula": "Tl4AcNp3O12", "space_group": "Im-3m", "property": "effective masses", "method": {"name": "r²SCAN without spin–orbit coupling or phonons, as the bare bands' conductivity masses, averaged over each edge's carriers at 300 K", "program": "The DFT code and BoltzTraP2 26.3.1"}, "notes": ["The distance to the next band is the least at one k-point, among the states within 0.1 eV of the edge.", "The masses are averaged over magnetic domains.", "The moments are held in their order, which a real crystal may have lost at 300 K. Another order, even of nearly the same energy, can halve or double a heavy mass.", "The calculated cell is nearly 8 copies of a smaller one. That folds the bands, so the next band can be the same one, brought from another wavevector.", "In reality an actinide's 5f bands are much changed by spin–orbit coupling and by correlation, which are left out, so the figures for any edge that is made of them are only a rough guide.", "The remaining notes are on the crystal's structure and ground state.", "A partly filled 5f shell has several states in r²SCAN, and a calculation can end in one that is up to 0.1 eV per atom above the lowest, with another gap and another ranking of the magnetic orders.", "The ground state's moments on neptunium are the spins alone, without the orbital moments that spin–orbit coupling brings. The real moments on neptunium, and their order, may be quite different, or they may vanish.", "r²SCAN puts the filled 5f levels of neptunium too high and the empty ones too low, so the real gap may be much wider than r²SCAN's, as it was by 1.5 to 2 eV in our tests of three dioxides.", "The ground state's band edges weren't searched for again with spin–orbit coupling, so its gap with that may be too wide. The ground state's two gaps alone don't show whether spin–orbit coupling has inverted the bands.", "With spin–orbit coupling a gap in r²SCAN is usually too narrow, unless the bands are inverted, so it needn't be nearer the real one than the gap without.", "r²SCAN can choose the wrong magnetic order, or give one to a crystal that really has none."], "caution": "Some of these results are doubtful; see the notes after them.", "structure": {"cell": {"a": 8.783}, "sites": [["Tl", "8c", 0.25, 0.25, 0.25], ["Ac", "2a", 0, 0, 0], ["Np", "6b", 0, 0.5, 0.5], ["O", "12d", 0.25, 0, 0.5], ["O", "12e", 0.2775, 0, 0]], "relaxed_in": "r²SCAN", "starting_structure": "a calculated one from the Alexandria database"}, "values": {"electron_mass_mₑ": 4.2, "electron_density_of_states_mass_mₑ": 5.7, "effective_density_of_conduction_states_at_300_K_per_cm3": 3.4e+20, "distance_to_the_next_conduction_band_of_its_spin_eV": 0.0, "hole_mass_mₑ": 48, "hole_density_of_states_mass_mₑ": 12, "effective_density_of_valence_states_at_300_K_per_cm3": 1e+21, "distance_to_the_next_valence_band_of_its_spin_eV": 0.39}, "ground_state": {"method": "r²SCAN", "program": "dft", "energy_above_hull_meV_per_atom": 43, "magnetic_order": "antiferromagnetic", "kind_of_order_is_decided_in_this_method": false}, "notes_on_the_results": {"notes": ["Spin–orbit coupling, which is left out, takes much of r²SCAN's gap, so the real masses may be far from these, and even several times lighter.", "Two bands of one spin meet at the conduction bottom, to within 5 meV.", "The gap of these bands, 0.58 eV, is well under HSE06's, 2.76, so their edges may be other states than the real ones, or have other shapes.", "The remaining notes are on the crystal's structure and ground state.", "The magnetic order is undecided, since the lowest states are too close to rank with confidence.", "The gap depends on the order: in r²SCAN and on the same k-points, another state, with a net moment of 2.0 μB per formula unit, has a gap that is 0.13 eV narrower.", "In its magnetic order, a distortion shifts atoms by up to 0.09 Å, which is averaged out in the structure that is given."], "on_the_method": {"known_error": "We have no test on magnets or on bands as narrow as its electrons' and holes', whose masses depend strongly on the functional, and whose real carriers often hop as small polarons."}}, "run_times": {"this_property": ["r²SCAN single point with band energies, 6 runs (40 atoms, 75 k-points, spin-polarised): from 3.9 min (bands at 24 k-points) to 16 min (bands at 160 k-points) on 16 vCPUs, summing to 64 min.", "BoltzTraP2, band interpolation and Boltzmann transport (40 atoms, 20 bands, 123 irreducible k-points): 6 s on 4 vCPUs (AMD EPYC).", "Together these used 17 vCPU-hours."]}}